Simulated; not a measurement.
{"formula": "La2Rh4AuSb3", "space_group": "P-4m2", "property": "electric field gradients and quadrupole couplings", "method": {"name": "r²SCAN", "program": "dft", "known_error": "These runs use's own PAW data, which differ from the ground state's."}, "notes": ["The gradients are for atoms at rest. Vzz is the tensor's principal value of largest size. A coupling is the size of eQVzz/h, for the isotope's tabulated quadrupole moment Q (Stone, IAEA, INDC(NDS)-0833, 2021). A site's number counts its element's sites in the structure's order.", "Spin–orbit coupling is left out, which can move the gradients at and beside Au and Sb. In our tests it moved some heavy elements' by next to nothing, and Bi's in Bi₂Se₃ by over half."], "structure": {"cell": {"a": 4.418, "c": 10.926}, "sites": [["La", "2g", 0, 0.5, 0.2614], ["Rh", "1a", 0, 0, 0], ["Rh", "1b", 0.5, 0.5, 0], ["Rh", "2g", 0, 0.5, 0.6371], ["Au", "1c", 0.5, 0.5, 0.5], ["Sb", "1d", 0, 0, 0.5], ["Sb", "2g", 0, 0.5, 0.8687]], "relaxed_in": "r²SCAN", "starting_structure": "a calculated one from the Alexandria database"}, "values": {"sites": {"La": {"Vzz_1e21_V_per_m2": 3.35, "asymmetry": 0.29, "isotope": "139La", "quadrupole_coupling_size_MHz": 16.7, "highest_NQR_line_MHz": 3.54}, "Rh1": {"Vzz_1e21_V_per_m2": -3.11, "asymmetry": 0.0}, "Rh2": {"Vzz_1e21_V_per_m2": -1.7, "asymmetry": 0.0}, "Rh3": {"Vzz_1e21_V_per_m2": 4.54, "asymmetry": 0.34}, "Au": {"Vzz_1e21_V_per_m2": 6.59, "asymmetry": 0.0, "Vzz_axis": "along c", "isotope": "197Au", "quadrupole_coupling_size_MHz": 87.2, "highest_NQR_line_MHz": 43.6}, "Sb1": {"Vzz_1e21_V_per_m2": -7.68, "asymmetry": 0.0, "isotope": "121Sb", "quadrupole_coupling_size_MHz": 101, "highest_NQR_line_MHz": 30.3}, "Sb2": {"Vzz_1e21_V_per_m2": -8.79, "asymmetry": 0.31, "isotope": "121Sb", "quadrupole_coupling_size_MHz": 115, "highest_NQR_line_MHz": 34.0}}}, "ground_state": {"method": "r²SCAN", "program": "dft", "energy_above_hull_meV_per_atom": 12, "magnetic_order": "none"}, "notes_on_the_results": {"notes": ["By Löwdin's projections in the DFT code, Au's d orbitals hold 9.66 electrons, and dxy + dx²−y² − (dxz + dyz)/2 − dz² is 0.00, with z along the axis of Vzz. These counts move charge from anions to cations, so they compare only between sites with like neighbours, and to about 0.03 electron. A positive imbalance makes Vzz more positive, but uneven p orbitals, which aren't counted, often outweigh it.", "The gradient at Au is less sure than the known error says. Those of linear gold(I) were 11 to 38% too small, and those of square-planar gold(III) up to 1.9 mm/s off, most of all where the measured one is near zero.", "At La, Rh1, Rh2, Rh3, Sb1 and Sb2, a coarser mesh of k-points may change the gradient by up to a quarter, or by 0.04 × 10²¹ V/m² where it is small."]}, "run_times": {"this_property": ["r²SCAN single point with electric field gradients (10 atoms, 1,960 k-points): 2.5 min on 4 vCPUs (Intel Xeon).", "r²SCAN single point with electric field gradients on a coarser k-mesh as a check (10 atoms, 800 k-points): 86 s on 4 vCPUs (Intel Xeon).", "r²SCAN single point (10 atoms, 384 k-points): 39 s on 4 vCPUs (AMD EPYC).", "Together these used 18 vCPU-minutes."]}}